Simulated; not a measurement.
{"formula": "Bi2Mo3O12", "space_group": "P2_1/c", "property": "relaxed structure and ground state", "method": {"name": "AM05", "program": "VASP 6.6.1", "in_general": "The crystal is relaxed with density functional theory in VASP, a plane-wave PAW code, using AM05, a GGA functional, with spin. DFT starts from a learned potential's guess (PET-MAD or PET-OMat) where that lies near the starting structure, and from the starting structure too where the guess goes far. A few collinear magnetic orders are tried wherever a moment survives, and the relaxation keeps the starting symmetry unless such an order lowers it. All this is at 0 K, for perfectly ordered crystals, without zero-point energy, spin–orbit coupling, a Hubbard U or long-range dispersion forces. VASP gives the energies, forces and stresses, and our own optimiser moves the atoms and the cell, with the stress corrected for the finite cutoff.", "caveats": ["Spin–orbit coupling, which is left out, may narrow this gap. In our tests on 266 insulators with bismuth, pooled over methods from PBE and r²SCAN to hybrids and G₀W₀, it took 0.45 eV off the gap in the median, and up to 1.7."]}, "values": {"volume_Å3_per_atom": 14.25, "density_g_per_cm3": 6.16, "band_gap_eV": 2.61, "least_direct_gap_eV": 2.63, "magnetic_order": "none"}, "structure": {"cell": {"a": 7.721, "b": 11.474, "c": 11.958, "beta": 113.87}, "sites": [["Bi", "4e", 0.0877, 0.131, 0.4174], ["Bi", "4e", 0.2587, 0.6309, 0.7546], ["Mo", "4e", 0.0437, 0.6128, 0.4194], ["Mo", "4e", 0.2622, 0.1344, 0.8007], ["Mo", "4e", 0.4248, 0.6509, 0.1073], ["O", "4e", 0.0447, 0.2091, 0.8011], ["O", "4e", 0.0613, 0.0539, 0.2386], ["O", "4e", 0.1233, 0.2105, 0.0732], ["O", "4e", 0.1354, 0.547, 0.5762], ["O", "4e", 0.1586, 0.0625, 0.6602], ["O", "4e", 0.2215, 0.6956, 0.1481], ["O", "4e", 0.2309, 0.7024, 0.4308], ["O", "4e", 0.3004, 0.564, 0.9777], ["O", "4e", 0.3025, 0.0294, 0.9086], ["O", "4e", 0.3712, 0.2089, 0.4249], ["O", "4e", 0.4596, 0.0487, 0.2828], ["O", "4e", 0.491, 0.1861, 0.7975]], "relaxed_in": "AM05", "starting_structure": "a calculated one from the Materials Project", "before_relaxation": {"space_group": "P2_1/c", "cell": {"a": 7.695, "b": 11.408, "c": 11.848, "beta": 114.31}, "sites": [["Bi", "4e", 0.093, 0.1293, 0.4224], ["Bi", "4e", 0.2611, 0.6328, 0.7582], ["Mo", "4e", 0.0477, 0.6154, 0.4189], ["Mo", "4e", 0.2594, 0.1318, 0.7952], ["Mo", "4e", 0.4239, 0.6484, 0.1069], ["O", "4e", 0.0471, 0.2075, 0.8012], ["O", "4e", 0.059, 0.0517, 0.2384], ["O", "4e", 0.1244, 0.2119, 0.0769], ["O", "4e", 0.1421, 0.5485, 0.5752], ["O", "4e", 0.1526, 0.0575, 0.6535], ["O", "4e", 0.22, 0.6961, 0.1464], ["O", "4e", 0.2328, 0.7074, 0.4279], ["O", "4e", 0.297, 0.5578, 0.9777], ["O", "4e", 0.3105, 0.0272, 0.9056], ["O", "4e", 0.3785, 0.2068, 0.4307], ["O", "4e", 0.4579, 0.0479, 0.2802], ["O", "4e", 0.4831, 0.1889, 0.7897]]}}, "notes_on_the_results": {"notes": ["Relaxed Bi₂Mo₃O₁₂: space group P2_1/c, 68 atoms in the primitive cell, 14.25 Å³ per atom, 6.16 g/cm³", "Neighbours: Bi1 and Bi2 have 8 O at 2.18 to 2.92 Å. Mo1, Mo2 and Mo3 have 5 O (4 at 1.70 to 1.89 and 1 at 2.15 to 2.31 Å) [distorted MoO₅ square pyramid; more O from 2.62 Å]. O1 and O6 have 1 Mo at 1.89 Å and 2 Bi at 2.24 to 2.34 Å. O2 has 1 Mo at 1.86 Å and 2 Bi at 2.25 and 2.57 Å. O3 and O11 have 1 Mo at 1.72 to 1.74 Å and 1 Bi at 2.52 to 2.54 Å (Mo–O–Bi 130 to 140°). O4, O10 and O12 have 2 Mo (1 at 1.87 to 1.89 and 1 at 2.15 to 2.31 Å) and 1 Bi at 2.18 to 2.35 Å. O5 and O8 have 1 Mo at 1.75 to 1.76 Å and 2 Bi at 2.67 to 2.84 Å. O7 has 1 Mo at 1.73 Å and 1 Bi at 2.92 Å (Mo–O–Bi 129°). O9 has 1 Mo at 1.70 Å. The shortest Mo–Mo distance is 3.31 Å, Bi–Mo 3.54 Å and Bi–Bi 3.79 Å.", "DFT ends in this structure from the starting structure. From a learned potential's guess it ends instead in another form, with space group P2_1/c and 14.63 Å³ per atom, which is 3 meV per atom lower.", "Written out, that form is {\"group\": \"P2_1/c\", \"cell\": {\"a\": 7.496, \"b\": 11.813, \"c\": 11.817, \"beta\": 108.06}, \"sites\": [[\"Bi\", \"4e\", 0.0985, 0.1337, 0.4269], [\"Bi\", \"4e\", 0.2588, 0.624, 0.7356], [\"Mo\", \"4e\", 0.0733, 0.6346, 0.408], [\"Mo\", \"4e\", 0.237, 0.1054, 0.7628], [\"Mo\", \"4e\", 0.4117, 0.6249, 0.0822], [\"O\", \"4e\", 0.07, 0.1929, 0.807], [\"O\", \"4e\", 0.06, 0.0582, 0.2258], [\"O\", \"4e\", 0.0985, 0.2232, 0.0653], [\"O\", \"4e\", 0.1702, 0.5625, 0.5471], [\"O\", \"4e\", 0.1211, 0.0443, 0.6182], [\"O\", \"4e\", 0.2342, 0.7063, 0.1241], [\"O\", \"4e\", 0.2372, 0.7285, 0.3824], [\"O\", \"4e\", 0.2916, 0.5413, 0.9572], [\"O\", \"4e\", 0.302, -0.0005, 0.8661], [\"O\", \"4e\", 0.4032, 0.1925, 0.4552], [\"O\", \"4e\", 0.4844, 0.0346, 0.2998], [\"O\", \"4e\", 0.4402, 0.1819, 0.7617]]}", "Neighbours in that form: Bi1 and Bi2 have 8 O at 2.24 to 2.73 Å. Mo1 has 5 O (4 at 1.75 to 1.83 and 1 at 2.49 Å) [3 more O at 3.10 to 3.17 Å]. Mo2 and Mo3 have 4 O at 1.71 to 1.83 Å [MoO₄ tetrahedron, angles 106 to 121°]. O1, O2, O5, O6 and O8 have 1 Mo at 1.77 to 1.83 Å and 2 Bi at 2.37 to 2.73 Å. O3, O4, O7, O10, O11 and O12 have 1 Mo at 1.74 to 1.79 Å and 1 Bi at 2.24 to 2.50 Å (Mo–O–Bi 130 to 143°). O9 has 2 Mo at 1.71 and 2.49 Å (123° apart). The shortest Bi–Mo distance is 3.69 Å, Mo–Mo 3.71 Å and Bi–Bi 3.98 Å.", "What follows is of the first structure, and not of that form.", "Elemental O couldn't be calculated in AM05, so there is no formation energy.", "Magnetism: no moments survive from a start with parallel spins.", "Band gap (AM05): 2.61 eV, indirect, from a point near k = (0.17, 0, 0.33) to a point near k = (0.01, 0.06, 0.22). At their nearest, the two edges' k-points lie 0.18 Å⁻¹ apart. The least direct gap is 2.63 eV, at a point near k = (0.08, 0, 0.29). Spin–orbit coupling, which is left out, may narrow this gap. In our tests on 266 insulators with bismuth, pooled over methods from PBE and r²SCAN to hybrids and G₀W₀, it took 0.45 eV off the gap in the median, and up to 1.7. Here k is in the reciprocal axes of the conventional cell."]}, "run_times": {"this_calculation": ["The learned potential PET-MAD, first guess at the structure, which DFT may not use (68 atoms): 33 s on 4 vCPUs (AMD EPYC).", "VASP, AM05 single point, 4 runs (68 atoms): from 27 min (24 k-points) to 3.4 h (6 k-points, spin-polarised, light settings) on 32 vCPUs, summing to 9.1 h.", "The learned potential PET-OMat, finite-difference Hessian to precondition DFT's relaxation, 3 runs (68 atoms): 22 to 30 s each on 4 vCPUs (AMD EPYC), summing to 76 s.", "VASP, AM05 relaxation, 3 runs (68 atoms): from 23 min (6 k-points, 3 steps) to 76 min (6 k-points, 5 steps) on 32 vCPUs (AMD EPYC), summing to 2.4 h.", "VASP, AM05 single point with band energies (68 atoms, 12 k-points, bands at 123 k-points): 2.1 h on 32 vCPUs (Intel Xeon).", "Together these used 437 vCPU-hours."]}}